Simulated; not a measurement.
{"title": "Diffusion of Cu through HfC, by C vacancies", "series": ["Cu in conducting carbides, on a non-metal's site", "Guests in HfC, on the C site"], "method": "Plane-wave PAW DFT in our DFT code, in a neutral periodic cell of the ideal crystal, of fixed size, at 0 K, with no zero-point energy or spin–orbit coupling. The learned potential PET-OMat-S 1.0 proposed starting structures, and gives none of the values. r²SCAN relaxed them with quicker settings: a 2×2×2 k-mesh, a smearing of 0.2 eV, coarser grids, larger cores for a host's late metals, and plane waves that fade out around 390 eV. r²SCAN's energies are single points at those structures, on a 5×5×5 mesh (interpolated from a coarser one) with that cutoff at 450 eV and a search for lower electronic and magnetic states, and are extrapolated from a smearing of 0.1 eV to none. PBEsol, RPBE and optB86b-vdW gave single points on the coarse mesh, with spin only where r²SCAN has moments and with those structures stretched to each one's own lattice, and take r²SCAN's correction for the mesh. HSE06 did likewise at r²SCAN's lattice, for r²SCAN's lowest form and highest saddle alone, though a hybrid on so coarse a mesh is unreliable in a conductor.", "search": "The potential found 11 forms and tried 36 paths between them. r²SCAN then made 10 relaxations, screened the saddles that could matter by single points, and made 3 climbing-image elastic bands, from bent starts. No saddle's vibrations were calculated. The search allows one vacancy, within 6.0 Å of the guest, and at most one host atom on a wrong site, so it leaves out clusters of vacancies. This is diffusion through the perfect lattice, while in a real film grain boundaries are often much faster.", "definitions": "The migration barrier is the highest saddle of the lowest path found on which the guest can travel without end, over the defect's lowest form. The pair has to travel as a whole, so the vacancy must also get round the guest, or leave it and come back. A binding energy is positive where the two attract. The activation energies are the highest saddle over the lone guest on its site, with and without the cost of making the vacancy, and hold at low temperature while few guests are paired. But where a vacancy costs less than the binding energy, most guests on these sites are paired in equilibrium, so the one with equilibrium vacancies counts from the pair, and equals the migration barrier. Clusters aren't allowed for. A guest that prefers another sort of site has to pay that difference too. A removed host atom goes to a reservoir at either of two limits. Each is where the host meets that pure element (hexagonal close-packed Hf; diamond) or, if that comes first, where the other element's vacancies cost nothing. Each method has its own limits, which are named as in r²SCAN. These are outer bounds, which ignore antisites, the host's other compounds and any that the guest would form. A relaxation volume is by how much the defect would swell a free crystal, and directions are on the conventional cell's three axes.", "known_errors": "Against measurements, the main method's activation energies with equilibrium vacancies, taken at a pure element's chemical potential or midway between the two and not at these records' narrower limits, were 51% off on average (2.25 eV, and at worst 101% too high, for Mo in MoSi₂) for 10 cases in TiC, ZrC, NbC, NiAl, MoSi₂, TiSi₂, CoSi₂ and TiN, and 9 were too high. That misses our mark for the values. The other functionals erred alike. The cell's size and the search's limits explain a part. The rest, which wasn't tested, is probably that real samples are off stoichiometry, and diffuse by clusters of defects or along boundaries. So diffusion in a real film may be many decades faster. The barrier wasn't checked apart from the other terms. In tests, a final mesh 1.6 times as dense moved 9 barriers by 0.01 eV on average (0.4% of their size, and 0.03 eV at most), and 21 vacancies' formation energies by 0.03 eV on average (1.4% of their size, and 0.13 eV at most). Cells of twice the size moved 14 barriers by 0.09 eV on average (3.0% of their size, and 0.39 eV at most), and 12 vacancies' formation energies by 0.07 eV on average (2.3% of their size, and 0.29 eV at most). VASP in our DFT code's place moved 7 barriers by 0.01 eV on average (0.3% of their size, and 0.02 eV at most), and 4 vacancies' formation energies by 0.01 eV on average (0.3% of their size, and 0.02 eV at most). The search can miss a lower path or form. Of 53 routes that a test searched again, twice as hard and with other potentials, 4 ended with a saddle or a resting form over 0.1 eV lower, and 2 with one that much higher, by up to 23% of the barrier. Binding energies are less sure in proportion. The denser mesh moved 7 of them by 0.03 eV on average (9% of their size, and 0.06 eV at most), and the larger cells moved 10 by 0.04 eV (10%, and 0.14 eV at most).", "host": {"name": "HfC", "structure": "rock salt", "space_group": "Fm-3m (225)", "r²SCAN lattice constants, Å": [4.641, 4.641, 4.641], "r²SCAN bulk modulus, GPa": 245, "supercell": "128 sites, at least 13.13 Å from their images", "formation energy, eV per atom": {"r²SCAN": -1.14, "PBEsol": -1.0, "RPBE": -0.97, "optB86b-vdW": -1.05}, "r²SCAN mean Bader charges, e": {"Hf": 2.07, "C": -2.07}, "r²SCAN chemical potentials, in eV from the pure elements'": {"Hf-rich (where C vacancies cost nothing)": {"Hf": -0.84, "C": -1.44}, "C-rich": {"Hf": -2.28, "C": 0.0}}}, "values": {"migration barrier, eV": {"r²SCAN": 3.51, "PBEsol": 3.34, "RPBE": 3.22, "optB86b-vdW": 3.45, "HSE06": 3.56}, "vacancy's formation energy, eV": {"against pure C": {"r²SCAN": 1.44, "PBEsol": 1.22, "RPBE": 1.12, "optB86b-vdW": 1.42}, "Hf-rich (where C vacancies cost nothing)": {"r²SCAN": 0.0, "PBEsol": 0.0, "RPBE": 0.0, "optB86b-vdW": 0.0}, "C-rich": {"r²SCAN": 1.44, "PBEsol": 1.22, "RPBE": 1.12, "optB86b-vdW": 1.42}}, "activation energy with equilibrium vacancies, eV": {"Hf-rich (where C vacancies cost nothing)": {"r²SCAN": 3.51, "PBEsol": 3.34, "RPBE": 3.22, "optB86b-vdW": 3.45}, "C-rich": {"r²SCAN": 4.82, "PBEsol": 4.41, "RPBE": 4.2, "optB86b-vdW": 4.73}}, "binding energy of the lowest pair, eV": {"r²SCAN": 0.14, "PBEsol": 0.14, "RPBE": 0.15, "optB86b-vdW": 0.14}, "activation energy at a fixed concentration of vacancies, eV": {"r²SCAN": 3.37, "PBEsol": 3.19, "RPBE": 3.08, "optB86b-vdW": 3.31}, "r²SCAN binding energy of a pair 5.68 Å apart, eV": 0.14, "the path's highest hop that moves the guest": {"in which": "the guest moves 3.14 Å", "its top over the lowest pair, eV": {"r²SCAN": 1.59, "PBEsol": 1.74, "RPBE": 1.64, "optB86b-vdW": 1.84}}, "directions": "That barrier is for travel in all three dimensions.", "agreement": "r²SCAN, PBEsol, RPBE and optB86b-vdW put the migration barrier from 3.22 to 3.51 eV, a spread of 8% of r²SCAN's value."}, "rates": {"about": "Each is log₁₀ of a rate in s⁻¹, as ν exp(−E/kT) with that functional's energy. ν is 18 THz, the frequency in a sine-shaped well of the limiting hop's r²SCAN height, length and mass. That leaves out the entropy and the number of equivalent hops, which can add two or more decades, and an error of 0.1 eV is 0.75 decades at 400 °C.", "one pair's passages over the highest saddle": {"100 °C": {"r²SCAN": -34.2, "PBEsol": -31.8, "RPBE": -30.3, "optB86b-vdW": -33.4}, "400 °C": {"r²SCAN": -13.1, "PBEsol": -11.7, "RPBE": -10.9, "optB86b-vdW": -12.6}, "800 °C": {"r²SCAN": -3.3, "PBEsol": -2.4, "RPBE": -1.9, "optB86b-vdW": -3.0}}}, "the lowest form, in r²SCAN": {"form": "The guest is on a site of C, 0.02 Å from its centre. Empty site: C (5.7 Å from the guest).", "guest's nearest atoms' distances, Å": {"Hf": [2.5, 2.5, 2.5, 2.51, 2.51, 2.51]}, "guest's moment, μB": 0.0, "relaxation volume, Å³": 10.5, "atoms around the guest (x y z from it, Å)": "Hf 0.00 0.00 2.50; Hf -0.02 2.50 -0.03; Hf 2.50 -0.02 -0.03; Hf -2.51 -0.01 -0.02; Hf -0.01 -2.51 -0.02; Hf 0.00 0.00 -2.51; C 2.31 2.31 0.01; C -2.33 0.00 2.31; C 0.01 2.31 2.32; C 0.00 -2.33 2.31; C 2.32 0.01 2.32; C -2.32 -2.32 -0.01; C -2.33 2.32 -0.01; C 2.32 -2.33 -0.01; C -2.32 0.00 -2.33; C 0.00 -2.32 -2.33; C -0.01 2.32 -2.34; C 2.32 -0.01 -2.34"}, "the highest saddle, in r²SCAN": {"on a hop in which": "an atom of C moves 2.11 Å", "that atom's nearest atoms' distances, Å": {"Cu": [2.03], "C": [2.13], "Hf": [2.14, 2.14, 2.17]}, "guest's nearest atoms' distances, Å": {"C": [2.03], "Hf": [2.45, 2.47, 2.48, 2.52, 2.57, 2.58]}, "guest's Bader charge, e": -0.84, "guest's Bader volume, Å³": 14.8, "guest's moment, μB": 0.0, "relaxation volume, Å³": 15.9, "atoms around the guest (x y z from it, Å)": "C 1.36 -0.78 1.30; Hf -0.27 0.09 2.43; Hf -0.14 -2.46 -0.18; Hf 2.45 0.11 -0.32; Hf -0.14 2.51 -0.12; Hf -0.13 0.05 -2.57; Hf -2.58 0.03 -0.11; C 2.16 -2.23 -0.05; C -0.12 2.31 2.22; C 2.20 2.35 -0.11; C -2.46 0.01 2.22; C -0.13 -2.30 -2.40; C 2.21 0.04 -2.49; C -2.43 -2.29 -0.09; C -0.13 2.36 -2.44; C -2.45 2.36 -0.11; C -2.46 0.04 -2.44"}, "path": {"about": "Energies here are r²SCAN's with the quicker settings, over form A, which is the lowest with the final ones. These hops can be repeated without end, and each round advances the guest by 1.64 Å along [1 1 0] on average.", "forms": {"A": {"energy, eV": 0.0, "form": "The guest is on a site of C, 0.02 Å from its centre. Empty site: C (5.7 Å from the guest)."}, "B": {"energy, eV": 0.14, "form": "The guest is on a site of C, 0.07 Å from its centre. Empty site: C (3.2 Å from the guest)."}, "C": {"energy, eV": 2.83, "form": "The guest is on a site of C, 0.1 Å from its centre. Empty or shared sites: C (3.2 Å from the guest), C (3.2 Å from the guest). An atom of C (2.0 Å from the guest) lies off the sites, 1.51 Å from an atom of C."}}, "hops": [{"from": "B", "to": "C", "in which": "an atom of C moves 2.11 Å", "top, eV": 3.62}, {"from": "C", "to": "B", "in which": "an atom of C moves 2.11 Å", "top, eV": 3.62}, {"from": "B", "to": "B", "in which": "the guest moves 3.14 Å", "top, eV": 1.62}]}, "run_times": ["r²SCAN relaxation of the perfect supercell, in our DFT code (128 atoms): 133 s on 16 vCPUs (AMD EPYC).", "r²SCAN single points at the full cutoff, on the fine mesh with a search for lower electronic states, and on the coarse mesh, in our DFT code, 6 runs (127 to 128 atoms): 469 to 946 s each on 32 vCPUs (AMD EPYC, Intel Xeon).", "single points in PBEsol, RPBE, optB86b-vdW, in our DFT code, 4 runs (127 to 128 atoms): 203 to 1,180 s each on 8 vCPUs (AMD EPYC).", "relaxations of a reference crystal or molecule in each functional, in our DFT code, 8 runs (1 to 8 atoms): 5 to 24 s each on 8 vCPUs (AMD EPYC).", "a search for forms and paths with the learned potential PET-OMat-S 1.0, which only proposes structures (127 atoms): 848 s on 8 vCPUs (AMD EPYC).", "a stretch of the search for the lowest path, which is many r²SCAN relaxations and elastic bands, in our DFT code (127 atoms): 2,597 s on 16 vCPUs (AMD EPYC).", "single points in HSE06, in our DFT code (127 atoms): 78 s on one H200.", "a search for single sites' forms with the learned potential PET-OMat-S 1.0, which only proposes structures, 2 runs (127 to 128 atoms): 72 to 535 s each on 4 vCPUs (AMD EPYC, Intel Xeon).", "r²SCAN relaxations of one site, in our DFT code, 2 runs (127 to 128 atoms): 105 to 156 s each on 8 vCPUs (AMD EPYC, Intel Xeon)."]}